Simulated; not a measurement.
{"formula": "NaSr3SbO6", "space_group": "R-3c", "property": "surface energy and band edges", "of": {"face": "(0 1 -1 2)", "termination": "half a plane of NaSr, with O at 0.70 Å beneath it as cut"}, "method": {"name": "r²SCAN on a slab, with HSE06 for the band edges that are marked so", "program": "dft", "known_error": "In our tests on ten faces, ionisation energies were on average 0.4 eV off in HSE06 and 0.8 in r²SCAN, and up to 1.1 and 1.7 too low (MgO), and seven faces' affinities 0.3 and 0.4 eV off on average, and up to 0.9 and 1.2; the surface energy is untested."}, "notes": ["The cut leaves half of one plane on each side, and a face that ends in a whole plane can have very different values.", "The cut breaks 17.9 Sr–O (2.52 to 2.89 Å) and 9.0 Na–O (2.39 Å) bonds per nm², for the two new faces together.", "The slab is bare and stoichiometric. A learned potential (PET-OMat) chose its cut and starting positions, from which r²SCAN relaxed it, with its middle held. A reconstruction may have been missed.", "The values leave out spin–orbit coupling.", "The remaining notes are on the crystal's structure and ground state.", "The gap in r²SCAN is typically 20 to 30% too narrow, by our tests."], "structure": {"cell": {"a": 9.777, "c": 11.587}, "sites": [["Na", "6a", 0, 0, 0.25], ["Sr", "18e", 0.3511, 0, 0.25], ["Sb", "6b", 0, 0, 0], ["O", "36f", 0.0249, 0.179, 0.4002]], "relaxed_in": "r²SCAN", "starting_structure": "a calculated one from the Materials Project", "slab": {"atoms": 110, "thickness_A": 23.9, "surface_cell": {"a": 6.84, "b": 9.78, "gamma": 90.0}}}, "values": {"surface_energy_J_per_m2": 1.16, "ionisation_energy_eV": 3.25, "electron_affinity_eV": -0.56, "ionisation_energy_hse06_eV": 3.95, "electron_affinity_hse06_eV": -0.87, "tensile_surface_stress_averaged_over_directions_N_per_m": 0.5, "outer_atoms_move_out_from_slab_middle_A": {"Na": 0.07, "Sr": -0.29}}, "ground_state": {"method": "r²SCAN", "program": "dft", "energy_above_hull_meV_per_atom": 0, "magnetic_order": "none"}, "notes_on_the_results": {"notes": ["The slab's lowest empty level lies 1.3 eV below the crystal's conduction band. It isn't counted as a state of the face, since it is bound by under 0.7 eV, if at all, and so probably spreads into the vacuum."]}, "run_times": {"this_property": ["The learned potential PET-OMat, first guess at the structure, which DFT may not use (22 atoms): 6 s on 4 vCPUs (Intel Xeon).", "The learned potential PET-OMat, screening and relaxations of candidate slabs, 3 runs (at most 128 atoms): from 78 s (1 face) to 6.0 min (12 faces) on 16 vCPUs (AMD EPYC), summing to 10 min.", "r²SCAN relaxation in a fixed cell, 6 runs (cell with vacuum): from 20 s (66 atoms, 6 k-points, 5 steps) to 81 s (132 atoms, 4 k-points, 5 steps) on 16 vCPUs (AMD EPYC), summing to 5.1 min.", "r²SCAN single point, 13 runs: from 15 s (66 atoms, 4 k-points, cell with vacuum) to 3.2 min (66 atoms, 64 k-points, cell with vacuum) on 16 vCPUs, summing to 11 min.", "r²SCAN single point, 3 runs (22 atoms): from 16 s (36 k-points) to 21 s (54 k-points) on 4 vCPUs (AMD EPYC), summing to 58 s.", "r²SCAN single point with band energies, 3 runs (9 k-points, cell with vacuum): from 98 s (110 atoms, bands at 17 k-points) to 3.5 min (132 atoms, bands at 12 k-points) on 16 vCPUs (AMD EPYC), summing to 7.2 min.", "r²SCAN single point with band energies (22 atoms, 3×3×3 k-mesh, bands at 1 k-point): 8 s on 4 vCPUs (AMD EPYC).", "HSE06 single point with band energies (22 atoms, 3×3×3 k-mesh, bands at 2 k-points): 27 s on 16 vCPUs (AMD EPYC).", "HSE06 single point, 3 runs (4 k-points, cell with vacuum): from 83 s (66 atoms) to 3.0 min (88 atoms) on 16 vCPUs (AMD EPYC), summing to 6.4 min.", "Together these used 11 vCPU-hours.", "These runs were for 4 cuts of its faces together."]}}